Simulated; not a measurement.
{"formula": "NiPt6Ga", "space_group": "P4/mmm", "property": "magnetic ground state among collinear orders", "method": {"name": "r²SCAN", "program": "dft", "known_error": "On metals of V to Ni other than oxides and halides in our tests, it told rightly whether a magnet has a net moment or is an antiferromagnet in 82 of 96, made strong magnets' net moments 14% too large on average, and gave moments to 13 of 22 that have no magnetic order. Its competing phases and elements may have used any of our builds. Put on one zero, their energies agreed within 0.13 meV per atom in nine of ten, but about one magnetic run in fifty ended in another state."}, "notes": ["The moments are spins alone, and a site's is that within a sphere whose radius is about 0.4 of its atom's shortest bond.", "A label such as Pt3 counts that element's sites, in the structure's order.", "The values with spin–orbit coupling rest on a further run, with no atom moved and the spins started along c. All the others leave it out.", "Plain r²SCAN's moments in the antiferromagnetic metals that we tested were about right where the measured ones are large, but 1 to 2 μB too high where those are about 2 μB or less. Plain r²SCAN also gives moments, small or large, to many metals that have no magnetic order."], "caution": "Some of these results are doubtful; see the notes after them.", "structure": {"cell": {"a": 3.891, "c": 7.756}, "sites": [["Ni", "1a", 0, 0, 0], ["Pt", "1c", 0.5, 0.5, 0], ["Pt", "1d", 0.5, 0.5, 0.5], ["Pt", "4i", 0, 0.5, 0.2472], ["Ga", "1b", 0, 0, 0.5]], "relaxed_in": "r²SCAN", "starting_structure": "a calculated one from the Alexandria database"}, "values": {"magnetic_order": "antiferromagnetic", "kind_of_order_is_decided_in_this_method": true, "net_moment_μB_per_formula_unit": 0.0, "site_moments_μB": {"Ni": [1.23, -1.23], "Pt3": [0.07, -0.07, 0.03, -0.03, 0.0]}, "with_spin_orbit": {"sizes_of_spin_moments_μB": {"Ni": 1.17}}, "without_it_on_the_same_k_points": {"sizes_of_spin_moments_μB": {"Ni": 1.24}}, "list_of_orders_from_another_structure_or_filling": [{"order": "the ground state's order (spins opposed in 3/4 of the Ni–Ni pairs at 3.88 Å and half at 7.76 Å)", "energy_meV_per_magnetic_atom": -96}, {"order": "spins opposed in half of the Ni–Ni pairs at 3.88 Å and all at 7.76 Å", "energy_meV_per_magnetic_atom": -50}, {"order": "spins opposed in half of the Ni–Ni pairs at 3.88 Å and none at 7.76 Å", "energy_meV_per_magnetic_atom": -49}, {"order": "spins opposed in half of the Ni–Ni pairs at 3.88 Å and half at 7.76 Å", "energy_meV_per_magnetic_atom": -47}, {"order": "spins opposed in all of the Ni–Ni pairs at 3.88 Å and all at 7.76 Å", "energy_meV_per_magnetic_atom": -43}, {"order": "parallel spins", "energy_meV_per_magnetic_atom": 0}]}, "ground_state": {"method": "r²SCAN", "program": "dft", "energy_above_hull_meV_per_atom": 39}, "notes_on_the_results": {"notes": ["By their coarse meshes of k-points, the list's energies can be several meV off.", "Spins are opposed in 3/4 of the Ni–Ni pairs at 3.89 Å and in half at 5.50 Å.", "This is the lowest state found from ten collinear starts. The list's distances and energies, per Ni, are from rougher runs with fewer k-points, on the structure to which parallel spins first relaxed. With the two compared states relaxed and with the full k-points, this state lies 19.7 meV per Ni below parallel spins. The list leaves out further states, from −44 up.", "Parallel spins gain 84 meV per Ni by a distortion that changes the crystal's symmetry, to which an opposed order led, and the comparison allows for that.", "In its magnetic order, a distortion strains the crystal by up to 0.2% and shifts atoms by up to 0.02 Å, which is averaged out in the structure that is given.", "The list is from before parallel spins gained 84 meV per Ni, so its differences hold much of that gain, and aren't couplings of the spins."]}}